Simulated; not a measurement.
{"formula": "BaGeO3", "space_group": "P2_12_12_1", "property": "point defect", "of": {"defect": "K on Ba's site"}, "method": {"name": "DD-RSH-CAM supercell at one k-point, with the atoms held where r²SCAN left them after a search in PBEsol, and corrected for its size", "program": "VASP 6.6.1, with our DFT code for the band gap and the permittivities, and pydefect 0.10.1 for the correction", "known_error": "Four deep acceptors' levels were 0.4 to 1.2 eV deeper than measured."}, "notes": ["Charges from +3 to −1 were calculated, in a supercell of 80 atoms whose images lie 10.9 Å apart. There, at one mean-value k-point, away from Γ, VASP relaxed 13 defect structures with PBEsol, and then, with r²SCAN, the best at each charge that the defect held. A relaxation stops, often at its first step in the second functional, once it is predicted to gain under 4 meV more in the first or 8 meV in the second, and that gain is counted. One that runs out of steps may have up to 50 meV left. The size correction (after Kumagai and Oba) uses a static permittivity of 10.2 to 11.7 by axis.", "VASP then ran DD-RSH-CAM on four of the defect's structures and on the perfect cell, with the atoms held. Those are the states that were stable in r²SCAN or might become so, and the hybrid hasn't tested any other charge. The valence-band top is the perfect cell's highest level, moved by r²SCAN's step from its k-point to the true top, and the gap of 7.6 eV is DD-RSH-CAM's by our DFT code. DD-RSH-CAM's share of exact exchange falls from 100% at short range to 32% at long range, which is the inverse of the crystal's electronic permittivity, and is half way between at 0.4 Å.", "This K has no valence electron left to give once the defect's charge is −1, so at +1 the further holes are on the host's atoms, some of which may have formed a new bond. Only the nearest neighbours are listed, so longer bonds may be left out.", "The remaining notes are on the crystal's structure and ground state.", "A real form can lie above another if it is made at high pressure or temperature. DFT can also misrank two forms, as r²SCAN puts rutile above anatase, and hcp Co above bcc.", "The gap in r²SCAN is typically 20 to 30% too narrow, by our tests."], "caution": "Some of these results are doubtful; see the notes after them.", "structure": {"cell": {"a": 4.625, "b": 5.735, "c": 12.875}, "sites": [["Ba", "4a", 0.2237, 0.1828, 0.3606], ["Ge", "4a", 0.1742, 0.8074, 0.5762], ["O", "4a", 0.2099, 0.2865, 0.9492], ["O", "4a", 0.2368, 0.1026, 0.5884], ["O", "4a", 0.2443, 0.6156, 0.6757]], "relaxed_in": "r²SCAN", "starting_structure": "a calculated one from the Materials Project"}, "values": {"host_band_gap_eV": 7.62, "stable_charges": [1, 0, -1], "transition_levels": [{"charges": "+1/0", "above_valence_band_eV": 1.94, "below_conduction_band_eV": 5.69}, {"charges": "0/-1", "above_valence_band_eV": 2.56, "below_conduction_band_eV": 5.07}]}, "ground_state": {"method": "r²SCAN", "program": "our DFT code", "energy_above_hull_meV_per_atom": 15, "magnetic_order": "none"}, "notes_on_the_results": {"notes": ["As the Fermi level rises through the gap, the defect's charge goes from +1 to 0, then −1. (+1/0) lies 1.94 eV above the valence-band top and 5.69 eV below the conduction-band bottom. (0/−1) lies 2.56 eV above the valence-band top and 5.07 eV below the conduction-band bottom.", "Counting from the valence-band top, the study from r²SCAN's energies, in HSE06's gap of 5.5 eV, has (+1/0) unsettled at 0.04 eV; (0/−1) at 1.51 eV. That puts (0/−1) 3.97 eV below HSE06's conduction-band bottom. That study's energy at a charge of 0 isn't plain r²SCAN's, whose self-interaction tends to spread a carrier. The trapped hole's energy is taken from its orbital, as calculated in the same structure without that carrier.", "At a charge of −1, it has 7 O at 2.71 to 3.22 Å, where Ba had 7 O at 2.65 to 2.99 Å. At a charge of 0, with one unpaired electron and 87% of the atoms' spin on one O, it has 7 O at 2.70 to 3.26 Å, where Ba had 7 O at 2.65 to 2.99 Å. At a charge of +1, it has 7 O at 2.59 to 2.96 Å, where Ba had 7 O at 2.65 to 2.99 Å (of which 1 O is now 4.01 Å away), and lies 0.4 Å off the site, and 2 O atoms have moved 1.4 Å off their sites.", "At a charge of +1, DD-RSH-CAM leaves a force of 2.3 eV/Å, net of any in the perfect cell, on an atom, so that state might gain up to some tenths of an eV by relaxing. With self-interaction taken out, the study in r²SCAN traps a hole 1.51 eV from the valence-band top, at a charge of 0. Methods can differ by half an eV or more on such a carrier, even on one structure.", "In the study in r²SCAN, the last hole at a charge of +1 is bound hardly more deeply, if at all, than one that traps itself in the perfect crystal, which gains 0.87 eV with its self-interaction avoided. So it may belong or pass to the host, and that charge may not be stable. In our tests on nine oxides of Zn, Cd or main-group metals, DD-RSH-CAM's gap was always wider than the measured one, by 0.7 eV on average. So this gap may be too wide, and levels may lie nearer one edge or both than is given.", "The remaining notes are on the crystal's structure and ground state.", "The crystal lies 15 meV per atom above another structure of this formula, one from OQMD in space group C2/c."]}, "run_times": {"this_property": ["Our DFT code, r²SCAN DFPT permittivity and Born charges with their ground state (20 atoms, 24 k-points, further k-points of its own for the field's response): 22 s on 16 vCPUs (AMD EPYC).", "Our DFT code, RPA@r²SCAN dielectric matrix at one q-point with its ground state (20 atoms, 4 k-points, 1,425 empty bands, 150 eV screening cutoff): 1.9 min on 16 vCPUs (AMD EPYC).", "Our DFT code, DD-RSH-CAM single point (20 atoms, 18 k-points): 62 s on 16 vCPUs (AMD EPYC).", "Our DFT code, DD-RSH-CAM's screened stand-in single point with band energies (20 atoms, 18 k-points, bands at 2 k-points): 1.8 min on 16 vCPUs (AMD EPYC).", "Our DFT code, r²SCAN single point (20 atoms, 24 k-points): 19 s on 4 vCPUs (Intel Xeon 6975P-C).", "Our DFT code, HSE06 single point with band energies (20 atoms, 18 k-points, bands at 2 k-points): 2.7 min on 16 vCPUs (Intel Xeon).", "Our DFT code, r²SCAN single point with band energies (20 atoms, 64 k-points, bands at 4 k-points): 25 s on 4 vCPUs (Intel Xeon 6975P-C).", "Our DFT code, r²SCAN DFPT Γ-point phonons, permittivity and Born charges with their ground state (20 atoms, 24 k-points, further k-points of its own for the field's response): 7.3 min on 4 vCPUs (Intel Xeon Platinum 8259CL).", "pydefect, finite-size charge corrections, 24 runs: 2 to 4 s each on 4 vCPUs, summing to 68 s.", "Its runs, timed or not, include those on the perfect crystal, and the semilocal search for the defect's structures."]}}